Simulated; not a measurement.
{"formula": "C20H32CdN4O6S2", "space_group": "P-1", "property": "spin–orbit splittings at the band edges", "method": {"name": "r²SCAN with spin–orbit coupling", "program": "dft", "known_error": "In our tests on 11 semiconductors with no atom heavier than tellurium, r²SCAN's split-off energies were typically 5% under the measured ones (in Carrier and Wei, arXiv:cond-mat/0403409), while its gaps are usually too narrow, and its spin splittings have had only one test against measurement (Sakano et al., arXiv:1205.3005)."}, "notes": ["The bands, and so the gap, were made self-consistent with spin–orbit coupling, with no atom moved.", "The crystal has an inversion, which with time reversal keeps every level twofold, so no band's spins are split.", "Coordinates of k are in the reciprocal axes of the conventional cell.", "The remaining notes are on the crystal's structure and ground state.", "The gap in r²SCAN+rVV10 is typically 20 to 30% too narrow, by our tests."], "structure": {"cell": {"a": 7.469, "b": 8.879, "c": 9.36, "alpha": 72.4, "beta": 84.32, "gamma": 71.44}, "sites": [["N", "2i", 0.0736, 0.2241, 0.8178], ["N", "2i", 0.1236, 1.0059, 0.2153], ["H", "2i", 0.0071, 0.404, 0.9325], ["H", "2i", 0.0052, 0.4867, 0.7342], ["H", "2i", 0.0391, 0.3135, 0.5812], ["H", "2i", 0.0288, 0.2608, 0.1914], ["H", "2i", 0.1193, 0.8506, 0.6983], ["H", "2i", 0.096, 0.1361, 0.3772], ["H", "2i", 0.168, 0.1018, 0.6543], ["H", "2i", 0.1817, 0.5889, 0.1723], ["H", "2i", 0.1648, 0.8433, 0.4366], ["H", "2i", 0.2137, 0.1983, 0.8365], ["H", "2i", 0.2534, 0.7521, 0.2903], ["H", "2i", 0.2578, 0.009, 0.1857], ["H", "2i", 0.3728, 0.5397, 0.9159], ["H", "2i", 0.39, 0.3838, 0.7421], ["H", "2i", 0.4007, 0.2616, 0.5993], ["H", "2i", 0.4073, 0.1125, 0.4181], ["Cd", "1a", 0, 0, 0], ["C", "2i", 0.03, 0.6089, 0.1718], ["C", "2i", 0.0272, 0.1454, 0.2752], ["C", "2i", 0.0456, 0.2008, 0.674], ["C", "2i", 0.1351, 0.8444, 0.3238], ["C", "2i", 0.4266, 0.5816, 0.8041], ["C", "2i", 0.4339, 0.4944, 0.7023], ["C", "2i", 0.4452, 0.3107, 0.4859], ["C", "2i", 0.4504, 0.2238, 0.3842], ["C", "2i", 0.4853, 0.7227, 0.7613], ["C", "2i", 0.4976, 0.546, 0.5546], ["O", "2i", 0.3135, 0.8193, 0.9859], ["O", "2i", 0.3426, 0.2541, 0.0229], ["O", "2i", 0.4695, 1.0017, 0.8046], ["S", "2i", 0.4819, 0.8316, 0.893]], "relaxed_in": "r²SCAN+rVV10", "starting_structure": "a measured one from the Crystallography Open Database"}, "values": {"r²SCAN_gap_without_the_coupling_eV": 3.09, "r²SCAN_gap_with_the_coupling_eV": 3.09, "valence_top_at": "near k = (0.08, 0.19, −0.19)", "conduction_bottom_at": "near k = (0.5, 0.17, 0.5)", "valence_spin_splitting_meV": 0, "valence_spin_splitting_coefficient_α_eV_Å": 0, "conduction_spin_splitting_meV": 0, "conduction_spin_splitting_coefficient_α_eV_Å": 0}, "ground_state": {"method": "r²SCAN+rVV10", "program": "dft", "energy_above_hull_meV_per_atom": 164, "magnetic_order": "none"}, "notes_on_the_results": {"notes": ["Without the coupling, neither edge is a threefold level that lies clear of the other bands, so no split-off energy is given.", "The remaining notes are on the crystal's structure and ground state.", "Its volume ends 6% smaller than in the measured structure from which it began. The calculation leaves out thermal and zero-point expansion."]}, "run_times": {"this_property": ["r²SCAN single point, 2 runs (65 atoms): 12 s (18 k-points) and 31 s (80 k-points) on 16 vCPUs (AMD EPYC).", "r²SCAN single point with band energies, 3 runs (65 atoms, 18 k-points): from 11 s (bands at 15 k-points) to 27 s (bands at 86 k-points) on 16 vCPUs (AMD EPYC), summing to 61 s.", "r²SCAN+SOC single point with band energies (65 atoms, 18 k-points, with a search for the band edges over many further k-points): 38 s on 16 vCPUs (AMD EPYC).", "Together these used 38 vCPU-minutes."]}}